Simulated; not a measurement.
{"formula": "Sr3Pd2Zn3", "space_group": "Cmcm", "property": "optical response and colour of a metal", "method": {"name": "r²SCAN", "program": "dft", "known_error": "In our tests on 21 metals, its reflectance near 633 nm missed the measured one by 4 percentage points in the median, but by 19 to 28 in copper, TiN and AuAl₂, and in an earlier test by 38 in VN."}, "notes": ["The spectrum is that of independent particles, without local fields or spin–orbit coupling. The free electrons' damping isn't calculated, but taken as 0.1 eV. The transitions between bands are smeared by 0.1 eV, and their lifetimes, which would smooth peaks and dips, are left out.", "A reflectance is a flat surface's at normal incidence, and the colour is that of its mirror reflection in daylight. They and ε are means over polarisations. The film is free-standing and has that mean ε, and the sunlight is AM1.5G. The sphere is far smaller than the wavelength, and a value for a range is a mean over photon energy. The dip is the lowest clear local minimum from 390 to 750 nm, and its place is only rough.", "The lowest plasmon is taken as the first energy at which ε₁ rises through zero with an ε₂ under 2, or under 5 if that zero is sharp. The strongest peak of energy loss can lie far higher."], "structure": {"cell": {"a": 4.411, "b": 11.338, "c": 15.93}, "sites": [["Sr", "4c", 0, 0.1383, 0.25], ["Sr", "8f", 0, 0.4292, 0.1041], ["Pd", "8f", 0, 0.2789, 0.6072], ["Zn", "4c", 0, 0.835, 0.25], ["Zn", "8f", 0, 0.1587, 0.0358]], "relaxed_in": "r²SCAN", "starting_structure": "a guess, made by putting other elements into a known structure and scaling its cell"}, "values": {"unscreened_plasma_energy_of_free_electrons_eV": 3.18, "least_unscreened_plasma_energy_over_polarisations_eV": 2.31, "polarisation_of_plasmon_and_onset": "along a", "lowest_plasmon_eV": 6.46, "interband_onset_eV": null, "reflectance_percent": {"450 nm": 57, "550 nm": 63, "633 nm": 60, "650 nm": 60}, "permittivity_at_633_nm": {"ε1": -6.9, "ε2": 13}, "dip_in_reflectance": {"wavelength_nm": 630, "reflectance_percent": 60}, "interband_ε2": {"0.5 eV": 80, "0.75 eV": 53, "1 eV": 36, "1.25 eV": 26, "1.5 eV": 17, "2 eV": 13, "3 eV": 6.2, "5 eV": 3.3}, "plasmonic_quality_−ε1/ε2_at_633_nm": 0.52, "colour_CIELAB": {"L*": 83, "a*": -4, "b*": 4, "C*": 6}, "sunlight_absorbed_by_an_opaque_piece_percent": 35, "daylight_through_a_10_nm_film_percent": 34, "width_of_hyperbolic_range_eV": 0.0, "absorption_of_a_small_sphere_in_water_um2_per_um3": {"400 to 700 nm": 30, "700 to 1350 nm": 5.8}, "mean_interband_ε2_from_800_to_2500_nm": 40}, "ground_state": {"method": "r²SCAN", "program": "dft", "energy_above_hull_meV_per_atom": 3, "magnetic_order": "none"}, "notes_on_the_results": {"notes": ["The free electrons' plasma energy is 3.18 eV (3.8 along a, 2.3 along b and 3.3 along c). The plasmon is given for light polarised along a, where the crystal conducts best. That polarisation's ε₁ first rises through zero at 5.65 eV, but with an ε₂ of 2.1 that is too damped to count as a plasmon. With such a loss a zero counts only if its width is under a fifth of its energy, and this one's width is 2.06 eV. The lowest zero that is sharp, or has little loss, is the plasmon at 6.46 eV. By axis, the lowest plasmons are: 6.46 eV (a zero at 5.65 eV is too damped) along a, 6.28 eV (a zero at 0.26 eV is too damped) along b and 6.39 eV along c.", "For light polarised along a, the ε₂ of the transitions between bands is already over 1 at 0.3 eV, the lowest energy that is looked at, so no onset is given. A clear window, in which it stays under 1 just above the plasmon, is looked for only where the plasmon lies under 5 eV.", "At 633 nm, by axis, ε is −9.4 + 14i along a, −3.9 + 12i along b and −7.5 + 14i along c. Depending on the polarisation, it reflects 64% along a, 53% along b and 61% along c, a contrast of 11 points.", "Between 0.5 and 5 eV, a small sphere of it in water absorbs with its most prominent peak at 4.36 eV, where its cross-section for each volume is 113 μm² per μm³ and ε is −2.0 + 2.5i for the polarisation that absorbs most. The sphere's plasmon needs ε₁ near −3.5 and a small ε₂.", "From 5.66 eV to 5.96 eV, ε₁ is negative for one polarisation and positive for another, and that is the widest of several such stretches. But to count as hyperbolic it has to be larger in size than ε₂ in both, and no such range is 0.05 eV wide. Within that stretch it comes nearest at 5.76 eV, where ε is 0.12 + 2.3i along a, −1.1 + 2.1i along b and −0.73 + 2.1i along c."]}, "run_times": {"this_property": ["r²SCAN single point with independent-particle optics (16 atoms, 160 k-points, 40-point k-mesh for the optics, 264 bands, k·p interpolation between the k-points): 85 s on 16 vCPUs (Intel Xeon)."]}}